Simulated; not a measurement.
{"material": "amorphous Al₇₃Hf₂₇ oxynitride with 47% N", "nominal_atomic_percent": {"Al": 31.41, "Hf": 11.62, "N": 26.78, "O": 30.19}, "how_its_cells_were_made": "The learned potential PET-MAD-S 1.6 cooled 6 melts of about 100 atoms (starting temperature 3900 to 4400 K) at 86 to 96 K/ps, with its pressure corrected to DFT's, to 45% of their starting temperature, and then to 300 K in a few ps. VASP, in r²SCAN+rVV10 without spin, then relaxed each glass's atoms and volume at 0 K. Springs kept the hot anions from pairing. So fast a quench leaves more disorder than a real glass has, and the composition may really crystallise or unmix.", "cell": "Number 4 of 6. One cell's values scatter about the glass's.", "atoms_in_the_cell": {"Al": 31, "Hf": 12, "N": 27, "O": 30}, "structure": {"method": "A learned potential's quench, last relaxed in r²SCAN+rVV10 by our DFT code.", "cubic_cell_side_angstrom": 10.388, "positions_angstrom": {"Al": [[1.86, 1.58, 5.61], [9.47, 6.69, 0.34], [1.65, 9.7, 1.01], [1.48, 6.44, 8.94], [9.25, 2.07, 0.78], [6.76, 3.43, 9.69], [7.57, 4.64, 6.92], [9.89, 0.21, 2.45], [4.79, 6.15, 6.83], [8.44, 7.37, 7.71], [6.2, 5.15, 4.24], [3.94, 1.8, 0.94], [2.97, 6.84, 1.14], [7.43, 9.65, 7.05], [8.77, 5.46, 2.64], [1.84, 7.31, 6.51], [2.27, 4.25, 6.57], [4.42, 2.73, 6.93], [10.06, 4.91, 7.86], [3.73, 3.37, 3.75], [2.77, 9.16, 9.03], [5.39, 0.78, 8.65], [6.56, 2.76, 2.36], [9.65, 6.34, 5.16], [2.66, 0.05, 3.52], [5.49, 8.18, 8.67], [9.24, 1.89, 6.81], [1.42, 4.93, 3.54], [7.42, 7.58, 2.69], [6.52, 1.99, 5.54], [6.11, 6.51, 0.58]], "Hf": [[4.15, 9.55, 5.98], [7.26, 0.09, 0.29], [4.14, 4.47, 9.31], [1.22, 2.0, 8.81], [0.46, 7.64, 2.91], [7.15, 10.07, 4.05], [4.78, 9.31, 1.54], [1.24, 4.31, 0.76], [4.09, 7.09, 3.84], [10.08, 9.36, 9.05], [9.0, 3.05, 4.21], [0.02, 9.6, 5.56]], "N": [[9.39, 0.16, 0.61], [10.37, 5.63, 1.73], [8.89, 7.08, 3.64], [9.22, 8.91, 7.08], [10.12, 4.72, 4.29], [2.13, 10.12, 5.63], [5.14, 0.55, 0.25], [6.82, 9.29, 2.17], [1.07, 9.69, 2.77], [6.92, 1.58, 3.75], [4.14, 9.24, 3.62], [4.3, 9.52, 8.16], [2.59, 5.67, 10.2], [0.2, 2.85, 10.28], [3.7, 7.38, 5.94], [1.47, 8.15, 8.25], [7.96, 3.1, 6.05], [8.92, 5.89, 6.8], [1.38, 5.62, 7.28], [7.41, 2.35, 0.68], [2.51, 2.47, 7.1], [0.64, 7.66, 5.13], [7.47, 4.21, 3.23], [5.29, 2.76, 8.67], [7.8, 6.46, 1.25], [2.27, 6.64, 2.87], [7.12, 0.04, 8.69]], "O": [[1.64, 0.05, 9.7], [9.7, 1.99, 2.55], [5.71, 4.81, 0.09], [10.28, 3.2, 7.61], [4.81, 6.5, 8.57], [4.75, 2.74, 2.24], [2.84, 1.75, 4.12], [2.43, 4.27, 4.86], [2.21, 3.8, 2.41], [5.04, 3.07, 5.24], [0.4, 8.13, 0.7], [0.04, 1.62, 5.38], [10.34, 5.64, 9.48], [6.18, 6.93, 3.8], [6.79, 7.89, 7.55], [8.87, 7.75, 9.39], [4.54, 5.04, 3.7], [2.97, 2.88, 10.19], [5.95, 8.21, 10.33], [2.99, 8.54, 0.42], [6.21, 5.42, 6.06], [7.98, 0.66, 6.08], [9.16, 9.89, 3.91], [3.95, 4.59, 7.21], [5.2, 1.08, 6.67], [3.0, 0.47, 1.7], [6.19, 9.34, 5.65], [7.77, 4.37, 8.64], [10.2, 0.76, 7.96], [4.67, 7.02, 1.64]]}}, "density": {"method": "The volume that VASP's r²SCAN+rVV10 gave after the learned potential's quench.", "known_error": "It was 4% from the measured density (root mean square) in 45 oxide glasses and dense films.", "g_per_cm3": 5.68}, "thermal_conductivity": {"method": "Calculated by the harmonic theory of Allen and Feldman, in r²SCAN+rVV10 without spin, by our plane-wave PAW DFT code. That relaxed the cell's atoms again at its volume, to 0.003 eV/Å, and found its force constants by perturbation theory, at 500 eV and Γ. They were interpolated to 4×4×4 wavevectors, with the long-ranged forces of the Born charges. A mode's diffusivity sums its couplings to the others by the heat flux, and we gave that sum's delta function a Gaussian's standard deviation of 1.5 meV, which is four spacings of the lower half of the modes. The modes have Bose–Einstein statistics, and the structure is frozen at every temperature. Anharmonicity, the long free paths of sound waves, any electrons' heat and a film's interfaces are left out.", "known_error": "It usually reads low, and it failed its check on films. For about 55 bulk oxide glasses at room temperature, it gave a median 0.8 of the measured value, and 0.65 to 1.1 for eight in ten. About a quarter of those were measured as diffusivities, which we multiplied by our own heat capacities. For 19 oxide and nitride films the median was 0.8 too, but that range was 0.5 to 1.6, and it predicted the changes between one laboratory's films no better than assuming none. In–Zn and In–Ga–Zn oxides read 0.45 to 0.75, and no oxide of Hf or Zr could be checked. Other temperatures are nearly unchecked, and the cold values can be much lower still, as Si₃N₄'s was at 100 K.", "at_300_k_w_per_m_k": 0.985, "along_x_y_and_z_at_300_k_w_per_m_k": [1.06, 0.9, 0.99], "by_temperature_w_per_m_k": {"100 K": 0.372, "150 K": 0.583, "200 K": 0.755, "250 K": 0.887, "300 K": 0.985, "400 K": 1.11, "500 K": 1.19, "600 K": 1.23}}, "dielectric_response": {"method": "Perturbation theory in r²SCAN+rVV10 by our DFT code, on a shifted 2×2×2 mesh, with the ions' part from the harmonic modes at Γ. One soft mode can dominate that part in a cell.", "known_error": "These weren't themselves checked against measurements. In 356 oxide cells both constants were a median 2% above those of a method in VASP, whose static constant erred by about 25% against measured oxides. That one was 1.6 to 1.8 times too high for five of nine films with much La or Zr, and only 0.4 to 0.6 of the four highest measured constants, those of Nb₂O₅, SrTa₂O₆, LaLuO₃ and a bismuth borate.", "electronic_dielectric_constant": 4.38, "static_dielectric_constant": 15.5, "mean_born_charges_e": {"Al": 2.79, "Hf": 4.5, "N": -2.71, "O": -2.25}}, "run_times": ["r²SCAN+rVV10 relaxation, perturbation theory with a field and Allen–Feldman sums in our DFT code (100 atoms): 422 s on 16 vCPUs (AMD EPYC)."]}